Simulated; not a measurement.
{"formula": "Na6NiI8", "space_group": "Fm-3m", "property": "relaxed structure and formation energy", "method": {"name": "r²SCAN+U+rVV10 (U = 2.4 eV on Ni)", "program": "our DFT code", "known_error": "On oxides and halides with a U in our tests, it missed measured formation enthalpies by 0.03 eV per atom and volumes by 2% on average. Its competing phases and elements may have used any of our builds. Put on one zero, their energies agreed within 0.13 meV per atom in nine of ten, but about one magnetic run in fifty ended in another state."}, "notes": ["A learned potential took the relaxation's first steps, and DFT finished it. No distortion of lower symmetry was looked for, except any that an order of spins or orbitals brings, so the crystal may be unstable against one.", "The values with spin–orbit coupling rest on a further run, with no atom moved and the spins started along c. All the others leave it out. In our tests on six compounds, our DFT code and VASP differed by 0.01 eV per atom on average in the coupling's effect on the formation energy.", "The hull is built from a list of measured and predicted phases of these elements, in the same method. Most of those were relaxed by a learned potential and then loosely by DFT, which in a few left the potential's cell as it was.", "The energies of the metals with a U, and of O₂, F₂ and Cl₂, each have a shift that is fitted to measured formation enthalpies.", "A label such as I1 counts that element's sites, in the structure's order.", "The formation energy is relative to bcc Na, Ni's fitted energy and solid I₂.", "Our list of phases has no other structure of this formula, so none was compared.", "Its gap is called direct or indirect in the zone of the magnetic cell, which is twice as large as the crystal's primitive cell and folds its bands.", "In our tests on five chlorides and bromides, the gap in r²SCAN with a U was up to 1.5 eV too narrow.", "With spin–orbit coupling a gap in r²SCAN+U+rVV10 is usually too narrow, so it needn't be nearer the real one than the gap without.", "r²SCAN+U+rVV10 can choose the wrong magnetic order, or give one to a crystal that really has none."], "caution": "Some of these results are doubtful; see the notes after them.", "structure": {"cell": {"a": 12.629}, "sites": [["Na", "24d", 0, 0.25, 0.25], ["Ni", "4a", 0, 0, 0], ["I", "8c", 0.25, 0.25, 0.25], ["I", "24e", 0.225, 0, 0]], "relaxed_in": "r²SCAN+U+rVV10 (U = 2.4 eV on Ni)", "before_relaxation": {"source": "a calculated one, made by putting other elements into a structure from the Materials Project or the Crystallography Open Database and relaxing it with the learned potential PET-OMat", "space_group": "Fm-3m", "cell": {"a": 12.892}, "sites": [["Na", "24d", 0, 0.25, 0.25], ["Ni", "4a", 0, 0, 0], ["I", "8c", 0.25, 0.25, 0.25], ["I", "24e", 0.2194, 0, 0]]}}, "values": {"formation_energy_eV_per_atom": -1.203, "energy_above_hull_meV_per_atom": 31, "band_gap_eV": 2.2, "gap_is_direct": false, "least_direct_gap_eV": 2.25, "density_g_per_cm3": 4.0, "volume_Å3_per_atom": 33.57, "magnetic_order": "antiferromagnetic", "kind_of_order_is_decided_in_this_method": true, "net_moment_μB_per_formula_unit": 0.0, "formation_energy_with_spin_orbit_eV_per_atom": -1.188, "band_gap_with_spin_orbit_eV": 1.99, "dimensions_of_bonding": 3, "is_polar": false, "nearest_neighbours_Å": {"Ni–I": 2.84, "Na–I": 3.16}, "neighbours": {"Na": "6 I (2 at 3.16 and 4 at 3.17 Å) [NaI₆ octahedron, angles 79 to 101°]", "Ni": "6 I at 2.84 Å [NiI₆ octahedron]", "I1": "6 Na at 3.16 Å", "I2": "1 Ni at 2.84 Å and 4 Na at 3.17 Å"}, "lowest_mixture_of_other_formulas": [{"formula": "NaI", "space_group": "Fm-3m", "share_of_atoms": 0.8, "formation_energy_eV_per_atom": -1.472, "structure_is_from": "the Materials Project"}, {"formula": "NiI2", "space_group": "R-3m", "share_of_atoms": 0.2, "formation_energy_eV_per_atom": -0.283, "structure_is_from": "the Materials Project"}], "energy_above_that_mixture_meV_per_atom": 31}, "notes_on_the_results": {"notes": ["Through its 6 I, Na shares edges with 8 Na and 2 Ni, and corners with 6 Na (Na–I–Na 169 to 180°). Through its 6 I, Ni shares edges with 12 Na.", "Occupations of the d shells' natural orbitals, out of 1 for each spin, with U = 2.4 eV on Ni: Ni, majority 1.00 × 5 and minority 1.00 × 3, 0.22 × 2.", "Its band edges weren't searched for again with spin–orbit coupling, so its gap with that may be too wide."]}, "run_times": {"relaxation_and_ground_state": ["The learned potential PET-OMat, first guess at the structure, which DFT may not use (15 atoms): 6 s on 4 vCPUs (Intel Xeon).", "Our DFT code, r²SCAN+U+rVV10 single point, 4 runs (15 atoms): from 7 s (3×3×3 k-mesh, light settings) to 13 s (32 k-points, spin-polarised, light settings) on 4 vCPUs (Intel Xeon), summing to 42 s.", "Our DFT code, r²SCAN+U+rVV10 single point, 5 runs (spin-polarised): from 8 s (15 atoms, 108 k-points) to 21 s (30 atoms, 54 k-points) on 16 vCPUs (Intel Xeon), summing to 64 s.", "Our DFT code, r²SCAN+U+rVV10 relaxation (15 atoms, 16 k-points, spin-polarised, 5 steps): 10 s on 16 vCPUs (Intel Xeon).", "Our DFT code, r²SCAN+U+rVV10 single point with band energies, 3 runs (30 atoms, spin-polarised): from 18 s (8 k-points, bands at 7 k-points) to 2.4 min (54 k-points, bands at 8 k-points) on 16 vCPUs (Intel Xeon), summing to 3.6 min.", "Our DFT code, r²SCAN+U+rVV10+SOC single point with band energies (30 atoms, 8 k-points, bands at 7 k-points): 93 s on 16 vCPUs (Intel Xeon).", "Together these used 1.8 vCPU-hours."]}}